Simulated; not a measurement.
{"formula": "K2Ca(SO4)2·H2O", "space_group": "P2_1/m", "property": "surface energy and band edges", "of": {"face": "(0 1 0)", "termination": "K, with 2 O at 0.65 Å beneath it as cut"}, "method": {"name": "r²SCAN on a slab, with HSE06 for the band edges that are marked so", "program": "dft", "known_error": "In our tests on ten faces, ionisation energies were on average 0.4 eV off in HSE06 and 0.8 in r²SCAN, and up to 1.1 and 1.7 too low (MgO), and seven faces' affinities 0.3 and 0.4 eV off on average, and up to 0.9 and 1.2; the surface energy is untested."}, "notes": ["The cut isn't flat, but goes round some atoms.", "The cut breaks 13.6 K–O (2.75 to 2.97 Å) and 3.4 Ca–O (2.44 Å) bonds per nm², besides 3.4 H···O (1.75 Å) hydrogen bonds, for the two new faces together.", "The slab is bare and stoichiometric. A learned potential (PET-OMat) chose its cut and starting positions, from which r²SCAN relaxed it, with its middle held. A reconstruction may have been missed.", "The remaining notes are on the crystal's structure and ground state.", "The gap in r²SCAN is typically 20 to 30% too narrow, by our tests."], "caution": "Some of these results are doubtful; see the notes after them.", "values": {"surface_energy_J_per_m2": 0.33, "ionisation_energy_eV": 5.83, "electron_affinity_eV": -0.49, "ionisation_energy_hse06_eV": 6.7, "electron_affinity_hse06_eV": -0.76, "tensile_surface_stress_averaged_over_directions_N_per_m": 0.3, "outer_atoms_move_out_from_slab_middle_A": {"K": -0.18}}, "structure": {"cell": {"a": 6.23, "b": 7.119, "c": 9.741, "beta": 103.94}, "sites": [["K", "4f", 0.1954, 0.0078, 0.3359], ["Ca", "2e", 0.3333, 0.25, 0.9673], ["H", "4f", 0.4038, 0.6397, 0.7518], ["S", "2e", 0.2665, 0.25, 0.6381], ["S", "2e", 0.8393, 0.25, 0.9886], ["O", "2e", 0.0182, 0.25, 0.1183], ["O", "2e", 0.0525, 0.25, 0.5314], ["O", "2e", 0.4499, 0.25, 0.5657], ["O", "2e", 0.5009, 0.25, 0.2231], ["O", "2e", 0.9427, 0.25, 0.8664], ["O", "4f", 0.2804, 0.0828, 0.7317], ["O", "4f", 0.3063, 0.5832, 0.0199]], "relaxed_in": "r²SCAN", "starting_structure": "a measured one from the Crystallography Open Database", "slab": {"atoms": 96, "thickness_A": 21.4, "surface_cell": {"a": 6.23, "b": 9.74, "gamma": 76.1}}}, "ground_state": {"method": "r²SCAN", "program": "dft", "energy_above_hull_meV_per_atom": 0, "magnetic_order": "none"}, "notes_on_the_results": {"notes": ["The slab's lowest empty level lies 0.7 eV below the crystal's conduction band. It isn't counted as a state of the face, since it is bound by under 0.7 eV, if at all, and so probably spreads into the vacuum.", "The gap is wider than any in our tests, so the band edges may be off by more than in those."]}, "run_times": {"this_property": ["The learned potential PET-OMat, first guess at the structure, which DFT may not use (32 atoms): 18 s on 4 vCPUs (AMD EPYC).", "The learned potential PET-OMat, screening and relaxations of candidate slabs, 4 runs: from 3.0 min (at most 128 atoms, 1 face) to 19 min (at most 128 atoms, 14 faces) on 16 vCPUs, summing to 36 min.", "r²SCAN relaxation in a fixed cell, 6 runs (cell with vacuum): from 18 s (96 atoms, 9 k-points, 4 steps) to 78 s (96 atoms, 6 k-points, 9 steps) on 16 vCPUs, summing to 4.9 min.", "r²SCAN single point, 10 runs: from 10 s (32 atoms, 48 k-points) to 68 s (96 atoms, 8 k-points, cell with vacuum) on 16 vCPUs, summing to 5.2 min.", "r²SCAN single point, 2 runs: 22 s (32 atoms, 36 k-points) and 46 s (64 atoms, 4 k-points, cell with vacuum) on 4 vCPUs (Intel Xeon).", "r²SCAN single point with band energies, 3 runs (96 atoms, cell with vacuum): from 1.8 min (12 k-points, bands at 17 k-points) to 2.6 min (12 k-points, bands at 16 k-points) on 16 vCPUs (Intel Xeon), summing to 6.3 min.", "r²SCAN single point with band energies, 2 runs (32 atoms, bands at 1 k-point): 12 s (12 k-points) and 16 s (24 k-points) on 4 vCPUs (Intel Xeon).", "HSE06 single point, 4 runs: from 24 s (32 atoms, 12 k-points) to 81 s (64 atoms, 2 k-points, cell with vacuum) on 16 vCPUs (Intel Xeon), summing to 3.5 min.", "Together these used 15 vCPU-hours.", "These runs were for 3 cuts of its faces together."]}}